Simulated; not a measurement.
{"formula": "Gd2CI", "space_group": "P6_3/mmc", "property": "orbital make-up of the electronic states", "method": {"name": "r²SCAN, with Löwdin's projections of the states", "program": "our DFT code", "known_error": "In our tests on 61 crystals, our DFT code and VASP agreed within 0.05 eV on a centre and 1 point on a share nine times in ten, but another choice of orbitals often changes a share by 10 to 60% of itself, and typically moves a centre by 0.1 eV, or by 0.3 for an early metal's d and 0.7 for a metal's p."}, "notes": ["Our DFT code projects the states on free atoms' orbitals, made orthogonal by Löwdin's method, and our own script averages over energy, so counts and shares are approximate.", "A shell's centre is the mean energy of the middle 80% of its filled states, over all its element's atoms, and its marks are the means around their 10% and 90% points. Its count includes its share of the bonds, so a formally empty shell has one too.", "r²SCAN puts Gd's filled 4f states about 3 eV too high, and its empty ones too low.", "Energies are from the Fermi level, and states are counted down to −12 eV, or −17 for Gd 5d, C 2p and I 5p. A shell may have gaps between its marks, so its centre is a mean and needn't be a level. Weight in a distant band can pull a mark far out, and the centre too.", "Densities of states are of both spins, and are converged to about 5%, except beside narrow peaks and in dips. Those at the Fermi level are averaged over about 0.1 eV, so beside a steep edge they take in its tail.", "The rest of the states lies in shells that aren't named, such as most elements' outer s, or in no orbital, as between the atoms. Most metals' empty p shells aren't projected on, so their neighbours' counts and shares take in part of that weight.", "The d shell of Gd is wide enough to take in part of the neighbours' states, so its weight in the filled states and at the Fermi level can be too high.", "These states are calculated without spin–orbit coupling, which would split Gd 4f and I 5p.", "The remaining notes are on the crystal's structure and ground state.", "r²SCAN can choose the wrong magnetic order in a metal."], "values": {"filled_shells": {"Gd 5d": {"electrons_per_atom": 2.1, "centre_eV": -3.18, "lower_mark_eV": null, "upper_mark_eV": -0.6}, "Gd 4f": {"electrons_per_atom": 7.0, "centre_eV": -5.54, "lower_mark_eV": -5.6, "upper_mark_eV": -5.4}, "C 2p": {"electrons_per_atom": 3.3, "centre_eV": -2.26, "lower_mark_eV": -3.2, "upper_mark_eV": -1.7}, "I 5p": {"electrons_per_atom": 5.2, "centre_eV": -5.49, "lower_mark_eV": -6.8, "upper_mark_eV": -3.8}}, "states_at_the_fermi_level_per_eV_per_atom": 0.26, "mean_states_per_eV_per_atom_in_ranges_from_the_fermi_level": {"−1.5 to 0 eV": 0.17, "−0.3 to 0 eV": 0.17, "0 to 0.3 eV": 0.34, "0 to 1.5 eV": 1.07}, "shares_at_the_fermi_level_percent": {"Gd 5d": 89, "C 2p": 3, "Gd 4f": 2, "I 5p": 1, "the rest": 5}, "states_at_the_fermi_level_per_eV_per_atom_of_its_element": {"Gd 5d": 0.46, "Gd 4f": 0.012, "C 2p": 0.026, "I 5p": 0.012}}, "structure": {"cell": {"a": 3.822, "c": 14.917}, "sites": [["Gd", "4f", "1/3", "2/3", 0.5848], ["C", "2a", 0, 0, 0], ["I", "2c", "1/3", "2/3", 0.25]], "relaxed_in": "r²SCAN", "starting_structure": "a calculated one from the Materials Project"}, "ground_state": {"method": "r²SCAN", "program": "our DFT code", "energy_above_hull_meV_per_atom": 0, "magnetic_order": "ferromagnetic"}, "notes_on_the_results": {"notes": ["Part of Gd 5d lies far down, among the s bands, which pull its lower mark down to −9.2 eV, so that isn't given as a value.", "Within 1.5 eV of the Fermi level the density of states, per eV and atom and averaged over about 0.1 eV, is highest (6.64) at the upper end of that range. Within 1.5 eV of the Fermi level it is lowest (0.073) at −1.40 eV."]}, "run_times": {"this_property": ["Our DFT code, r²SCAN single point with density of states (8 atoms, 363 k-points, 2,000-point k-mesh for the density of states, spin-polarised): 29 s on 16 vCPUs (AMD EPYC)."]}}